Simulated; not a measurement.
{"formula": "SmAlO3", "space_group": "Pnma", "property": "relaxed structure and ground state", "method": {"name": "r²SCAN+D4", "program": "our DFT code", "in_general": "The crystal is relaxed with density functional theory in our DFT code, a plane-wave PAW code, using r²SCAN+D4, with spin. That is r²SCAN, a meta-GGA functional, with the D4 correction for dispersion forces. DFT starts from a learned potential's guess (PET-MAD or PET-OMat) where that lies near the starting structure, and from the starting structure too where the guess goes far. A few collinear magnetic orders are tried wherever a moment survives, and the relaxation keeps the starting symmetry unless such an order lowers it. All this is at 0 K, for perfectly ordered crystals, without zero-point energy, spin–orbit coupling or a Hubbard U. D4 adds an attraction between pairs of atoms, whose strength goes by their elements, their numbers of neighbours and their estimated charges, and a term for triples. For many elements the pairs' strength can change abruptly with the number of neighbours, which put steps of up to 40 meV per atom in the energies of their measured crystals as we scaled the cells. Such steps turned up with Be, Na, Mg, K, Ca, Cr, Mn, Fe, Co, Ni, Rb, Sr, Tc, Ru, Pd, In, Sn, Cs, Ba, Eu, Re, Os, Tl and Pb, though seldom with some of them. Smaller ones, of up to about 7 meV per atom, also turned up with some of the other elements, most often Mo and W.", "caveats": ["Holding 4f in the core leaves false steps in formation energy. Beyond La's own error against measurement, our sesquioxides in plain r²SCAN are bound too weakly by 0.4 eV for each Pr, 0.25 for Nd and 0.1 for Sm, and too strongly by up to 0.1 for Tb to Er and 0.2 for Tm.", "The steps are smaller in alloys. The energy above competing phases mostly cancels these steps. A frozen 4f shell overstates the lanthanides' contraction. In our r²SCAN tests against measured cells, insulators' volumes were typically 2% too large with Pr or Nd and 1 to 2% too small with Dy to Tm, against 0.5% too large with Y, La or Lu.", "Our PAW files hold the 4f electrons of Sm in the core, as those of a trivalent ion, so its 4f moments and levels are left out unless a method treats that shell by name."]}, "notes": ["Sm is calculated as trivalent, with its 4f electrons held in the core, so their moment and levels are left out. Its PAW file is pslibrary's, regenerated by Quantum ESPRESSO 7.5's atomic code with an added f projector that was set by agreement with VASP.", "Holding 4f in the core leaves false steps in formation energy. Beyond La's own error against measurement, our sesquioxides in plain r²SCAN are bound too weakly by 0.4 eV for each Pr, 0.25 for Nd and 0.1 for Sm, and too strongly by up to 0.1 for Tb to Er and 0.2 for Tm. Gd's and Lu's, with 4f in the valence, are 0.15 and 0.2 too weak on that scale. The steps are smaller in alloys. The energy above competing phases mostly cancels these steps. A frozen 4f shell overstates the lanthanides' contraction. In our r²SCAN tests against measured cells, insulators' volumes were typically 2% too large with Pr or Nd and 1 to 2% too small with Dy to Tm, against 0.5% too large with Y, La or Lu."], "values": {"volume_Å3_per_atom": 10.37, "density_g_per_cm3": 7.22, "band_gap_eV": 5.15, "least_direct_gap_eV": 5.17, "magnetic_order_without_4f_moments": "none"}, "structure": {"cell": {"a": 5.276, "b": 7.451, "c": 5.274}, "sites": [["Sm", "4c", 0.0283, 0.25, 0.493], ["Al", "4a", 0, 0, 0], ["O", "4c", 0.4901, 0.25, 0.5677], ["O", "8d", 0.2236, 0.5362, 0.7243]], "relaxed_in": "r²SCAN+D4", "starting_structure": "a measured one from the Crystallography Open Database", "before_relaxation": {"space_group": "Pnma", "cell": {"a": 5.29, "b": 7.474, "c": 5.291}, "sites": [["Sm", "4c", 0.024, 0.25, 0.495], ["Al", "4a", 0, 0, 0], ["O", "4c", 0.4903, 0.25, 0.5644], ["O", "8d", 0.223, 0.5335, 0.7234]]}}, "measured": ["Measured at an unlisted temperature: a = 5.290 Å, b = 7.474 Å and c = 5.291 Å (Marezio et al., Journal of Solid State Chemistry 4, 11, 1972; COD 1524853). The relaxed volume is 0.9% smaller. In the measured cell, the relaxed fractional coordinates put every atom within 0.03 Å of its measured place."], "notes_on_the_results": {"notes": ["Relaxed SmAlO₃: space group Pnma, 20 atoms in the primitive cell, 10.37 Å³ per atom, 7.22 g/cm³", "Neighbours: Sm has 9 O at 2.33 to 2.87 Å [1 more O at 2.96 Å]. Al has 6 O (2 at 1.89 and 4 at 1.90 Å) [AlO₆ octahedron]. O1 has 2 Al at 1.90 Å (158° apart) and 3 Sm (1 at 2.33, 1 at 2.47 and 1 at 2.87 Å). O2 has 2 Al at 1.89 and 1.90 Å (160° apart) and 3 Sm (1 at 2.37, 1 at 2.50 and 1 at 2.66 Å). The shortest Sm–Al distance is 3.11 Å, Sm–Sm 3.68 Å and Al–Al 3.73 Å.", "Formation energy: −3.672 eV per atom, from rhombohedral Sm (space group R-3m), fcc Al (space group Fm-3m) and O₂ molecules.", "Magnetism: no moments survive from a start with parallel spins. Sm's 4f moment is left out, since its 4f electrons are held in the core.", "Band gap (r²SCAN+D4): 5.15 eV, indirect, from the zone-boundary point k = (0.5, 0, 0.5) to Γ. The least direct gap is 5.17 eV, at Γ. Here k is in the reciprocal axes of the conventional cell."]}, "run_times": {"this_calculation": ["The learned potential PET-OMat, first guess at the structure, which DFT may not use (20 atoms): 14 s on 4 vCPUs (AMD EPYC).", "Our DFT code, r²SCAN+D4 single point, 2 runs (20 atoms): 9 s (200 k-points) and 17 s (54 k-points, spin-polarised) on 4 vCPUs (AMD EPYC).", "Our DFT code, r²SCAN+D4 relaxation (20 atoms, 54 k-points, 7 steps): 11 s on 16 vCPUs (AMD EPYC).", "Our DFT code, r²SCAN+D4 single point with band energies (20 atoms, 54 k-points, bands at 80 k-points): 5 s on 16 vCPUs (AMD EPYC).", "Our DFT code, r²SCAN+D4 single point with band energies (20 atoms, 54 k-points, bands at 23 k-points): 6 s on 4 vCPUs (AMD EPYC).", "Together these used 7.3 vCPU-minutes."]}}